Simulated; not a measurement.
{"formula": "LiBiF6", "space_group": "R-3", "property": "refractive index and optical absorption", "method": {"name": "r²SCAN by independent particles, moved to HSE06's gap, without excitons, local fields, phonons or spin–orbit coupling", "program": "dft", "known_error": "In our tests on 54 crystals with direct gaps over 1.2 eV, it missed the refractive index measured below the gap by 3% on average, while Abbe numbers were about a quarter too high, and absorption near the edge was often only half the measured."}, "notes": ["If p, d or f levels of Bi form a band edge, spin–orbit coupling mixes them, which can brighten a weak or forbidden transition, though not one that parity forbids.", "The onsets rest on HSE06's gap, which is too narrow in such halides, and leave out excitons, which lower a real edge and so take back part of that error. In our tests on five, that gap lay from 1.5 eV under the measured edge of absorption to 0.3 above it.", "The remaining notes are on the crystal's structure and ground state.", "The gap of a halide in r²SCAN is typically 25 to 35% too narrow, by our tests."], "structure": {"cell": {"a": 5.113, "c": 14.006}, "sites": [["Li", "3a", 0, 0, 0], ["Bi", "3b", 0, 0, 0.5], ["F", "18f", 0.0001, 0.3627, 0.7505]], "relaxed_in": "r²SCAN", "starting_structure": "a calculated one from the Materials Project"}, "values": {"refractive_index_at_long_wavelengths": 1.55, "electronic_permittivity": 2.41, "refractive_index_at_589_nm": 1.57, "birefringence_at_long_wavelengths": 0.0, "birefringence_at_589_nm": 0.0, "abbe_number": 38, "onset_of_direct_absorption_at_1_per_μm_eV": 5.34, "onset_above_band_gap_eV": 0.17, "onset_of_direct_absorption_at_10_per_μm_eV": 5.51, "direct_absorption_at_589_nm_per_μm": 0, "efficiency_of_an_ideal_solar_cell_0.5_μm_thick_by_direct_absorption_percent": 0.0}, "ground_state": {"method": "r²SCAN", "program": "dft", "energy_above_hull_meV_per_atom": 0, "magnetic_order": "none"}, "notes_on_the_results": {"notes": ["Every transition is moved up by 1.46 eV, which makes the least direct gap 5.22 eV, as in HSE06. The band gap in HSE06 is 5.17 eV, and without phonons nothing is absorbed between the two.", "The transition across r²SCAN's least direct gap, at Γ, is forbidden or nearly so: its Kane energy 2|p|²/m is under 0.01 eV. The first transition at that point whose mean Kane energy is 1 eV or more lies 0.16 eV higher.", "The polarisations' onsets lie close together: their spread, from where one reaches 1 per μm to where all do, is 0.05 eV.", "Up to 12 eV, the mean ε₂, smoothed, has peaks of 2.3 at 6.1 eV and 7.6 at 8.8 eV."]}, "run_times": {"this_property": ["HSE06 single point with band energies (8 atoms, 4×4×4 k-mesh, bands at 1 k-point): 8 s on 16 vCPUs (AMD EPYC).", "r²SCAN single point with independent-particle optics, 2 runs (8 atoms, 196 k-points): 7 s (1 k-point for the optics, 15 empty bands) and 2.1 min (24 empty bands) on 4 vCPUs (AMD EPYC).", "Together these used 11 vCPU-minutes."]}}